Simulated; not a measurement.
{"series": "CH2C(CH2)CHO*, on the clean faces of conductors", "what_changes": "the face", "about": "These values are gathered from the members' own records, and the series may have further members that aren't given here. A pair of members is compared in the methods that have both. The methods disagree on it if two put it in opposite orders, each by more than any stated margin, and it's otherwise too close to tell if one is within that margin. Signs are counted likewise. A percentage is null where the mean size is within the margin. Agreement between methods doesn't show that they're right.", "quantities": [{"quantity": "the energy of 4 CH4(g) + H2O(g) → CH2C(CH2)CHO* + 6.5 H2(g), in eV", "methods_and_checks": ["Plane-wave PAW DFT. rev-vdW-DF2 made the structures and vibrations, from starts that learned potentials proposed, and r²SCAN+rVV10, optB88-vdW and RPBE are single points on those structures. optB88-vdW is close kin to rev-vdW-DF2, so their agreement shows little, and RPBE has no dispersion, so it binds large fragments too weakly. A star marks what is adsorbed. Each fragment is alone in its cell on a clean face, where a film that grows is crowded and rough. Energies are electronic, with no zero-point energy unless they say so. Against 9 binding energies of H, O and small molecules on Ru, Rh and Ir, derived from measurements, the mean absolute error was 0.33 eV (29% of the mean size) in rev-vdW-DF2, 0.49 (43%) in r²SCAN+rVV10, 0.33 (29%) in optB88-vdW and 0.29 (25%) in RPBE. In rev-vdW-DF2, all of them were too strong. RPBE's error is mostly that of NH₃ and two alkanes, which it binds too weakly or not at all. In rev-vdW-DF2, 7 differences between them of over 0.2 eV (0.61 on average) were 25% off, and 100% had the right sign. So rev-vdW-DF2 missed our pass mark (0.2 eV and 25%, with differences under 50% off and 85% right in sign). Trends between faces are barely tested. No measured case had a halogen, a precursor or a large ligand, or was on Mo or a compound."], "members": [{"member": "Ru(0001)", "rev-vdW-DF2": 2.9, "r²SCAN+rVV10": 3.21, "optB88-vdW": 2.91, "RPBE": 4.94}, {"member": "Ru(10-11)", "rev-vdW-DF2": 2.48, "r²SCAN+rVV10": 2.72, "optB88-vdW": 2.58, "RPBE": 4.66}], "agreement": {"margin": 0.05, "all methods but RPBE": {"on_each_member's_sign": {"agree": 2, "disagree": 0}, "on_each_pair's_order": {"agree": 1, "disagree": 0}}, "all methods": {"on_each_member's_sign": {"agree": 2, "disagree": 0}, "on_each_pair's_order": {"agree": 1, "disagree": 0}}, "r²SCAN+rVV10 against rev-vdW-DF2": {"on_each_member's_sign": {"agree": 2, "disagree": 0}, "on_each_pair's_order": {"agree": 1, "disagree": 0}, "mean_difference": 0.275, "mean_absolute_difference_as_percent_of_the_mean_size": 10.2, "mean_absolute_difference_in_changes_between_members_as_percent_of_their_mean_size": 16.7}, "optB88-vdW against rev-vdW-DF2": {"on_each_member's_sign": {"agree": 2, "disagree": 0}, "on_each_pair's_order": {"agree": 1, "disagree": 0}, "mean_difference": 0.055, "mean_absolute_difference_as_percent_of_the_mean_size": 2.0, "mean_absolute_difference_in_changes_between_members_as_percent_of_their_mean_size": 21.4}, "RPBE against rev-vdW-DF2": {"on_each_member's_sign": {"agree": 2, "disagree": 0}, "on_each_pair's_order": {"agree": 1, "disagree": 0}, "mean_difference": 2.11, "mean_absolute_difference_as_percent_of_the_mean_size": 78.4, "mean_absolute_difference_in_changes_between_members_as_percent_of_their_mean_size": 33.3}}}]}